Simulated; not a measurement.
{"formula": "PNF2", "space_group": "Cmc2_1", "property": "point defect", "of": {"defect": "interstitial H"}, "method": {"name": "HSE06 supercell at one k-point, with the atoms held where r²SCAN+rVV10 left them after a search in PBEsol, and corrected for its size", "program": "VASP 6.6.1, with our DFT code for the band gap and the permittivities, and pydefect 0.10.1 for the correction", "known_error": "Hydrogen's levels were 0.09 eV from measured ones on average in eight semiconductors, though in wide gaps it came out deep where a shallow state is also seen."}, "notes": ["Charges from +1 to −1 were calculated, in a supercell of 64 atoms whose images lie 9.8 Å apart. There, at one mean-value k-point, away from Γ, VASP relaxed eleven defect structures with PBEsol, and then, with r²SCAN+rVV10, the best at each charge that the defect held. A relaxation stops, often at its first step in the second functional, once it is predicted to gain under 4 meV more in the first or 8 meV in the second, and that gain is counted. One that runs out of steps may have up to 50 meV left. The size correction (after Kumagai and Oba) uses a static permittivity of 2.6 to 4.9 by axis.", "Only its likeliest places were calculated, so a lower one may have been missed. Only the nearest neighbours are listed, so longer bonds may be left out.", "The remaining notes are on the crystal's structure and ground state.", "The gap of a halide in r²SCAN+rVV10 is typically 25 to 35% too narrow, by our tests."], "caution": "Some of these results are doubtful; see the notes after them.", "structure": {"cell": {"a": 8.373, "b": 5.143, "c": 4.907}, "sites": [["P", "4a", 0, 0.144, 0], ["N", "4a", 0, 0.0999, 0.3135], ["F", "8b", 0.1399, 0.3279, 0.9304]], "relaxed_in": "r²SCAN+rVV10", "starting_structure": "a calculated one from the Materials Project"}, "values": {"host_band_gap_eV": 7.66, "stable_charges": [1, -1], "transition_levels": [{"charges": "+1/-1", "above_valence_band_eV": 4.11, "below_conduction_band_eV": 3.55}]}, "ground_state": {"method": "r²SCAN+rVV10", "program": "our DFT code", "energy_above_hull_meV_per_atom": 0, "magnetic_order": "none"}, "notes_on_the_results": {"notes": ["VASP then ran HSE06 on three of the defect's structures and on the perfect cell, with the atoms held. Those are the states that were stable in r²SCAN or might become so, and the hybrid hasn't tested any other charge. The valence-band top is the perfect cell's highest level, moved by r²SCAN's step from its k-point to the true top, and the gap of 7.7 eV is HSE06's by our DFT code.", "As the Fermi level rises through the gap, the defect's charge goes from +1 to −1. (+1/−1) lies 4.11 eV above the valence-band top and 3.55 eV below the conduction-band bottom. It takes more than one electron at once (negative U), and there the charge 0 lies 0.61 eV higher.", "Counting from the valence-band top, the study from r²SCAN+rVV10's energies, in the same gap, has (+1/−1) at 4.04 eV.", "At a charge of +1, it has 1 N at 1.04 Å. At a charge of −1, it has 1 P at 1.39 Å, and 2 F atoms have moved 0.7 Å away from it.", "HSE06 often makes so wide a gap too narrow, by a few tenths of an eV or, in the widest, by over 2 eV, so levels may lie further from one edge or both than is given, and one just inside the true gap may be missed."]}, "run_times": {"this_property": ["Our DFT code, r²SCAN single point, 2 runs (8 atoms): 6 s (96 k-points) and 10 s (392 k-points) on 4 vCPUs (AMD EPYC).", "Our DFT code, r²SCAN single point with band energies, 2 runs (8 atoms, 96 k-points): 6 s (bands at 12 k-points) and 12 s (bands at 113 k-points) on 4 vCPUs (AMD EPYC).", "Our DFT code, HSE06 single point with band energies (8 atoms, 64 k-points, bands at 3 k-points): 26 s on 16 vCPUs (AMD EPYC).", "Our DFT code, r²SCAN single point with band energies (8 atoms, 180 k-points, bands at 4 k-points): 5 s on 4 vCPUs (AMD EPYC).", "Our DFT code, r²SCAN DFPT Γ-point phonons, permittivity and Born charges with their ground state (8 atoms, 96 k-points, further k-points of its own for the field's response): 13 s on 16 vCPUs (AMD EPYC).", "pydefect, finite-size charge corrections, 14 runs: 1 to 2 s each on 4 vCPUs (AMD EPYC), summing to 27 s.", "Its runs, timed or not, include those on the perfect crystal, and the semilocal search for the defect's structures."]}}